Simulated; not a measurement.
{"series": "Permittivity and gap: rutile TiO₂ with n times 1 La for Ti and 1 interstitial Li, in the lowest arrangement found, stress-free", "what_changes": "the share", "about": "These values are gathered from the members' own records, and the series may have further members that aren't given here. A pair of members is compared in the methods that have both. The methods disagree on it if two put it in opposite orders, each by more than any stated margin, and it's otherwise too close to tell if one is within that margin. Signs are counted likewise. A percentage is null where the mean size is within the margin. Agreement between methods doesn't show that they're right.", "quantities": [{"quantity": "1000 over the mean static permittivity", "methods_and_checks": [{"for": ["n = 0"], "about": "DFT in VASP at 0 K, in small ordered cells, from structures that the learned potential PET-MAD proposed. Each functional has its own relaxations. A ferroelectric cell's permittivity is that of one frozen domain. So a dopant or strain that makes it more polar can lower it here, and yet raise it at room temperature, by bringing the Curie point nearer. No such permittivity has a check against measurements. Of the checks against measurements that bear on such cells, r²SCAN+rVV10 passed 1 and missed 2, as the members' records say. Undoped rutile TiO₂ is much too soft here. Its permittivity in r²SCAN+rVV10 is about 270 along a and 440 along c, against a measured 90 and 167 at room temperature, and 115 and 251 at 4 K (Samara and Peercy). So it probably turns polar too readily with strain or dopants. In PBEsol even the stress-free crystal distorts, by its vibration at (½, ½, ¼), which the real one doesn't."}, {"for": ["n = 1 in 16 formula units, Ti₁₅LaLiO₃₂", "n = 1 in 8 formula units, Ti₇LaLiO₁₆", "n = 2 in 8 formula units, Ti₆La₂Li₂O₁₆"], "about": "DFT in VASP at 0 K, in small ordered cells, from structures that the learned potential PET-MAD proposed. Each functional has its own relaxations. A ferroelectric cell's permittivity is that of one frozen domain. So a dopant or strain that makes it more polar can lower it here, and yet raise it at room temperature, by bringing the Curie point nearer. No such permittivity has a check against measurements. Of the checks against measurements that bear on such cells, r²SCAN+rVV10 passed 1 and missed 3, as the members' records say. It missed the check of changes with doping and alloying. A doped cell is one arrangement in one shape of cell, either of which can decide the sign of a change. Undoped rutile TiO₂ is much too soft here. Its permittivity in r²SCAN+rVV10 is about 270 along a and 440 along c, against a measured 90 and 167 at room temperature, and 115 and 251 at 4 K (Samara and Peercy). So it probably turns polar too readily with strain or dopants. In PBEsol even the stress-free crystal distorts, by its vibration at (½, ½, ¼), which the real one doesn't."}], "members": [{"member": "n = 0", "note": "Its own record lists a doubt.", "r²SCAN+rVV10": 3.1, "PBEsol": 2.1, "LDA": 4.1}, {"member": "n = 1 in 16 formula units, Ti₁₅LaLiO₃₂", "note": "By formal charges, its ions' shifts give a polarisation in µC/cm² of 7.5 in r²SCAN+rVV10, 8.8 in PBEsol and 6.6 in the LDA. Its own record lists a doubt.", "r²SCAN+rVV10": 7.6, "LDA": 7.8}, {"member": "n = 1 in 8 formula units, Ti₇LaLiO₁₆", "note": "As the cell repeats, its added La and Li atoms form endless rows of sites under 4.7 Å apart. By formal charges, its ions' shifts give a polarisation in µC/cm² of 22.5 in r²SCAN+rVV10, 24 in PBEsol and 22.2 in the LDA. Its own record lists a doubt.", "r²SCAN+rVV10": 27.1, "PBEsol": 27.4, "LDA": 28.6}, {"member": "n = 2 in 8 formula units, Ti₆La₂Li₂O₁₆", "note": "As the cell repeats, its added La and Li atoms form endless sheets of sites under 4.7 Å apart, with the arrangement that is lowest in r²SCAN+rVV10. As the cell repeats, its added La and Li atoms form endless rows of sites under 4.7 Å apart, with the arrangement that is lowest in PBEsol and the LDA. By formal charges, its ions' shifts give a polarisation in µC/cm² of 29.5 in r²SCAN+rVV10, 23.7 in PBEsol and 29.9 in the LDA. The rutile cell is at the edge of what counts as that phase, since in the LDA its bonds or its shape have changed by more than the search itself allowed. The rutile cell ends in a different form in each functional, so their values are for different structures, in which some distances differ by about 1.5 Å or more, even at one volume. Its own record lists a doubt.", "r²SCAN+rVV10": 33.3, "PBEsol": 45.9, "LDA": 21.7}]}, {"quantity": "the permittivity between fields of ±1 MV/cm along the most polarisable axis", "methods_and_checks": [{"for": ["n = 0"], "about": "DFT in VASP at 0 K, in small ordered cells, from structures that the learned potential PET-MAD proposed. Each functional has its own relaxations. Of the checks against measurements that bear on such cells, r²SCAN+rVV10 passed none and missed 1, as the members' records say."}, {"for": ["n = 1 in 16 formula units, Ti₁₅LaLiO₃₂", "n = 1 in 8 formula units, Ti₇LaLiO₁₆", "n = 2 in 8 formula units, Ti₆La₂Li₂O₁₆"], "about": "DFT in VASP at 0 K, in small ordered cells, from structures that the learned potential PET-MAD proposed. Each functional has its own relaxations. Of the checks against measurements that bear on such cells, r²SCAN+rVV10 passed none and missed 1, as the members' records say. A doped cell is one arrangement in one shape of cell, either of which can decide the sign of a change."}], "members": [{"member": "n = 0", "note": "Its own record lists a doubt.", "r²SCAN+rVV10": 304.0, "PBEsol": 415.0, "LDA": 272.0}, {"member": "n = 1 in 16 formula units, Ti₁₅LaLiO₃₂", "note": "Its own record lists a doubt.", "r²SCAN+rVV10": 188.0, "PBEsol": 213.0, "LDA": 193.0}, {"member": "n = 1 in 8 formula units, Ti₇LaLiO₁₆", "note": "As the cell repeats, its added La and Li atoms form endless rows of sites under 4.7 Å apart. Its own record lists a doubt.", "r²SCAN+rVV10": 55.3, "PBEsol": 53.2, "LDA": 51.8}, {"member": "n = 2 in 8 formula units, Ti₆La₂Li₂O₁₆", "note": "As the cell repeats, its added La and Li atoms form endless sheets of sites under 4.7 Å apart, with the arrangement that is lowest in r²SCAN+rVV10. As the cell repeats, its added La and Li atoms form endless rows of sites under 4.7 Å apart, with the arrangement that is lowest in PBEsol and the LDA. The rutile cell is at the edge of what counts as that phase, since in the LDA its bonds or its shape have changed by more than the search itself allowed. The rutile cell ends in a different form in each functional, so their values are for different structures, in which some distances differ by about 1.5 Å or more, even at one volume. Its own record lists a doubt.", "r²SCAN+rVV10": 34.7, "PBEsol": 23.0, "LDA": 67.1}], "agreement": {"margin": 8.2, "all methods": {"on_each_member's_sign": {"agree": 4, "disagree": 0}, "on_each_pair's_order": {"agree": 5, "disagree": 1}}, "PBEsol against r²SCAN+rVV10": {"on_each_member's_sign": {"agree": 4, "disagree": 0}, "on_each_pair's_order": {"agree": 6, "disagree": 0}, "mean_difference": 30.6, "mean_absolute_difference_as_percent_of_the_mean_size": 25.7, "mean_absolute_difference_in_changes_between_members_as_percent_of_their_mean_size": 42.0}, "LDA against r²SCAN+rVV10": {"on_each_member's_sign": {"agree": 4, "disagree": 0}, "on_each_pair's_order": {"agree": 5, "disagree": 1}, "mean_difference": 0.475, "mean_absolute_difference_as_percent_of_the_mean_size": 12.5, "mean_absolute_difference_in_changes_between_members_as_percent_of_their_mean_size": 21.4}}}, {"quantity": "the gap, in eV", "methods_and_checks": [{"for": ["n = 0"], "about": "DFT in VASP at 0 K, in small ordered cells, from structures that the learned potential PET-MAD proposed. Each functional has its own relaxations, but for the hybrids and any G₀W₀, which are on the r²SCAN+rVV10 structures. Of the checks against measurements that bear on such cells, HSE06 passed 1 and missed none, as the members' records say."}, {"for": ["n = 1 in 16 formula units, Ti₁₅LaLiO₃₂", "n = 1 in 8 formula units, Ti₇LaLiO₁₆", "n = 2 in 8 formula units, Ti₆La₂Li₂O₁₆"], "about": "DFT in VASP at 0 K, in small ordered cells, from structures that the learned potential PET-MAD proposed. Each functional has its own relaxations, but for the hybrids and any G₀W₀, which are on the r²SCAN+rVV10 structures. Of the checks against measurements that bear on such cells, HSE06 passed 1 and missed none, as the members' records say. A doped cell is one arrangement in one shape of cell, either of which can decide the sign of a change."}], "members": [{"member": "n = 0", "note": "Its own record lists a doubt.", "r²SCAN+rVV10": 2.21, "PBEsol": 1.87, "LDA": 1.84, "HSE06": 3.4, "dielectric-dependent hybrid": 3.0, "G₀W₀": 3.56}, {"member": "n = 1 in 16 formula units, Ti₁₅LaLiO₃₂", "note": "Its own record lists a doubt.", "r²SCAN+rVV10": 2.43, "PBEsol": 2.1, "LDA": 2.01, "HSE06": 3.58, "dielectric-dependent hybrid": 3.32}, {"member": "n = 1 in 8 formula units, Ti₇LaLiO₁₆", "note": "As the cell repeats, its added La and Li atoms form endless rows of sites under 4.7 Å apart. Its own record lists a doubt.", "r²SCAN+rVV10": 3.14, "PBEsol": 2.79, "LDA": 2.74, "HSE06": 4.36, "dielectric-dependent hybrid": 4.4}, {"member": "n = 2 in 8 formula units, Ti₆La₂Li₂O₁₆", "note": "As the cell repeats, its added La and Li atoms form endless sheets of sites under 4.7 Å apart, with the arrangement that is lowest in r²SCAN+rVV10. As the cell repeats, its added La and Li atoms form endless rows of sites under 4.7 Å apart, with the arrangement that is lowest in PBEsol and the LDA. The rutile cell is at the edge of what counts as that phase, since in the LDA its bonds or its shape have changed by more than the search itself allowed. The rutile cell ends in a different form in each functional, so their values are for different structures, in which some distances differ by about 1.5 Å or more, even at one volume. Its own record lists a doubt.", "r²SCAN+rVV10": 3.08, "PBEsol": 3.0, "LDA": 2.6, "HSE06": 4.32, "dielectric-dependent hybrid": 4.51}], "agreement": {"margin": 0.02, "all methods": {"on_each_member's_sign": {"agree": 4, "disagree": 0}, "on_each_pair's_order": {"agree": 5, "disagree": 1}}, "PBEsol against r²SCAN+rVV10": {"on_each_member's_sign": {"agree": 4, "disagree": 0}, "on_each_pair's_order": {"agree": 5, "disagree": 1}, "mean_difference": -0.275, "mean_absolute_difference_as_percent_of_the_mean_size": 10.1, "mean_absolute_difference_in_changes_between_members_as_percent_of_their_mean_size": 23.8}, "LDA against r²SCAN+rVV10": {"on_each_member's_sign": {"agree": 4, "disagree": 0}, "on_each_pair's_order": {"agree": 6, "disagree": 0}, "mean_difference": -0.418, "mean_absolute_difference_as_percent_of_the_mean_size": 15.4, "mean_absolute_difference_in_changes_between_members_as_percent_of_their_mean_size": 10.2}, "HSE06 against r²SCAN+rVV10": {"on_each_member's_sign": {"agree": 4, "disagree": 0}, "on_each_pair's_order": {"agree": 6, "disagree": 0}, "mean_difference": 1.2, "mean_absolute_difference_as_percent_of_the_mean_size": 44.2, "mean_absolute_difference_in_changes_between_members_as_percent_of_their_mean_size": 8.7}, "dielectric-dependent hybrid against r²SCAN+rVV10": {"on_each_member's_sign": {"agree": 4, "disagree": 0}, "on_each_pair's_order": {"agree": 5, "disagree": 1}, "mean_difference": 1.09, "mean_absolute_difference_as_percent_of_the_mean_size": 40.2, "mean_absolute_difference_in_changes_between_members_as_percent_of_their_mean_size": 66.6}}}]}